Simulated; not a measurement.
{"formula": "ZrMoP", "space_group": "Pnma", "property": "Bader charges", "method": {"name": "r²SCAN, with Bader's analysis of the density", "program": "our DFT code", "known_error": "In our tests on over 100 crystals, our DFT code's and VASP's mean charges of an element differed by 0.01 e in the median, and by about 0.3 e at most, in perchlorates, where our DFT code's match a calculation with all the electrons."}, "notes": ["A Bader charge is not an oxidation state: in a salt it's usually smaller, and in an alloy it also counts how the atoms share the space.", "Our own script averages the atoms' charges, and gives any maximum of the density on a bond between two like atoms of a non-metal or metalloid to those atoms.", "Electrons between the atoms, as in an electride, count as an atom's unless the density has a maximum there."], "structure": {"cell": {"a": 6.84, "b": 3.503, "c": 8.049}, "sites": [["Zr", "4c", 0.036, 0.25, 0.1698], ["Mo", "4c", 0.1402, 0.25, 0.5595], ["P", "4c", 0.262, 0.25, 0.8592]], "relaxed_in": "r²SCAN", "starting_structure": "a calculated one from the Open Quantum Materials Database"}, "values": {"mean_charges_e": {"Zr": 1.45, "Mo": 0.1, "P": -1.55}, "mean_basin_volumes_Å3": {"Zr": 13.7, "Mo": 16.6, "P": 17.9}}, "ground_state": {"method": "r²SCAN", "program": "our DFT code", "energy_above_hull_meV_per_atom": 79, "magnetic_order": "none"}, "notes_on_the_results": {"notes": ["The remaining notes are on the crystal's structure and ground state.", "The crystal lies 79 meV per atom above another structure of this formula, one from the Materials Project in space group P-62m."]}, "run_times": {"this_property": ["Our DFT code, r²SCAN single point with Bader charges (12 atoms, 420 k-points): 70 s on 4 vCPUs (Intel Xeon)."]}}